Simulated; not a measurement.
{"formula": "FePtAl2", "space_group": "Fm-3m", "property": "magnetic ground state among collinear orders", "method": {"name": "r²SCAN", "program": "dft", "known_error": "On metals of V to Ni other than oxides and halides in our tests, it told rightly whether a magnet has a net moment or is an antiferromagnet in 82 of 96, made strong magnets' net moments 14% too large on average, and gave moments to 13 of 22 that have no magnetic order. Its competing phases and elements may have used any of our builds. Put on one zero, their energies agreed within 0.13 meV per atom in nine of ten, but about one magnetic run in fifty ended in another state."}, "notes": ["The moments are spins alone, and a site's is that within a sphere whose radius is about 0.4 of its atom's shortest bond.", "The values with spin–orbit coupling rest on a further run, with no atom moved and the spins started along c. All the others leave it out.", "r²SCAN puts the magnetic metals Cr, Fe and Co too low in energy beside many of their compounds, so one that has been made can seem unstable, most of all where that element is among its competing phases.", "Plain r²SCAN's moments in the antiferromagnetic metals that we tested were about right where the measured ones are large, but 1 to 2 μB too high where those are about 2 μB or less. Plain r²SCAN also gives moments, small or large, to many metals that have no magnetic order."], "caution": "Some of these results are doubtful; see the notes after them.", "structure": {"cell": {"a": 5.956}, "sites": [["Fe", "4a", 0, 0, 0], ["Pt", "4b", 0.5, 0.5, 0.5], ["Al", "8c", 0.25, 0.25, 0.25]], "relaxed_in": "r²SCAN", "starting_structure": "a calculated one from the Alexandria database"}, "values": {"magnetic_order": "antiferromagnetic", "kind_of_order_is_decided_in_this_method": true, "net_moment_μB_per_formula_unit": 0.0, "site_moments_μB": {"Fe": [1.76, -1.76]}, "with_spin_orbit": {"sizes_of_spin_moments_μB": {"Fe": 1.77}}, "without_it_on_the_same_k_points": {"sizes_of_spin_moments_μB": {"Fe": 1.77}}, "list_of_orders": [{"order": "the ground state's order (spins opposed in 2/3 of the Fe–Fe pairs at 4.21 Å and 1/3 at 5.96 Å)", "energy_meV_per_magnetic_atom": -145}, {"order": "spins opposed in 2/3 of the Fe–Fe pairs at 4.21 Å and none at 5.96 Å", "energy_meV_per_magnetic_atom": -122}, {"order": "spins opposed in half of the Fe–Fe pairs at 4.21 Å and all at 5.96 Å", "energy_meV_per_magnetic_atom": -52}, {"order": "parallel spins", "energy_meV_per_magnetic_atom": 0}]}, "ground_state": {"method": "r²SCAN", "program": "dft", "energy_above_hull_meV_per_atom": 75}, "notes_on_the_results": {"notes": ["By their coarse meshes of k-points, the list's energies can be several meV off.", "Learned potentials relaxed some other structures of this formula and put them higher, and DFT didn't calculate them, so one may still be lower.", "Spins are opposed in 2/3 of the Fe–Fe pairs at 4.21 Å and in 1/3 at 5.96 Å.", "This is the lowest state found from eight collinear starts. The list's distances and energies, per Fe, are from rougher runs with fewer k-points, on the structure relaxed from parallel spins. With the two compared states relaxed and with the full k-points, this state lies 153 meV per Fe below parallel spins. The list leaves out the state without moments, which lies at +83.", "In its magnetic order, a distortion strains the crystal by up to 1.7%, which is averaged out in the structure that is given."]}}